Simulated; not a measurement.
{"formula": "K2NpIr3O12", "space_group": "R-3m", "property": "magnetic ground state among collinear orders", "method": {"name": "r²SCAN", "program": "dft", "known_error": "On compounds of Ce, Yb and the actinides in our tests, it told rightly whether a magnet has a net moment or is an antiferromagnet in 29 of 41, and gave moments to 30 of 43 that have no magnetic order."}, "notes": ["The moments are spins alone, and a site's is that within a sphere whose radius is about 0.4 of its atom's shortest bond. That holds only a third to three quarters of a 4d or 5d ion's spin.", "A label such as O1 counts that element's sites, in the structure's order.", "A partly filled 5f shell has several states in r²SCAN, and a calculation can end in one that is up to 0.1 eV per atom above the lowest, with another gap and another ranking of the magnetic orders.", "The moments on neptunium are the spins alone, without the orbital moment, which opposes the spin and is usually as large or larger. The real moments on neptunium, and their order, may be quite different, or they may vanish.", "r²SCAN puts the filled 5f levels of neptunium too high and the empty ones too low, which can close a gap, and then makes its magnetic order and spin polarisation unreliable.", "Without a U, r²SCAN can turn an insulating oxide or halide with moments into a metal.", "r²SCAN can give a metal moments that are too large, or that the real one lacks, and can choose the wrong order."], "caution": "Some of these results are doubtful; see the notes after them.", "structure": {"cell": {"a": 7.132, "c": 18.448}, "sites": [["K", "6c", 0, 0, 0.3885], ["Np", "3a", 0, 0, 0], ["Ir", "9d", 0.5, 0, 0.5], ["O", "18h", 0.1318, 0.8682, 0.1822], ["O", "18h", 0.1377, 0.8623, 0.9374]], "relaxed_in": "r²SCAN", "starting_structure": "a calculated one from the Alexandria database"}, "values": {"magnetic_order": "ferrimagnetic", "kind_of_order_is_decided_in_this_method": false, "net_moment_μB_per_formula_unit": 0.55, "magnetisation_T": 0.024, "site_moments_μB": {"Np": -1.03, "Ir": [0.49, -0.36], "O1": [0.12, 0.05], "O2": [0.08, 0.01]}, "spin_polarisation_at_fermi_level_percent": -7, "list_of_orders": [{"order": "the ground state's order (spins opposed in 2/3 of the Ir–Ir pairs at 3.57 Å, 2/3 of the Ir–Np pairs at 3.70 Å and 2/3 of the Ir–Ir pairs at 6.18 Å)", "energy_meV_per_magnetic_atom": -1.8}, {"order": "parallel spins on Np with Ir opposed (0.3 μB on Ir)", "energy_meV_per_magnetic_atom": 0}, {"order": "spins opposed in 2/3 of the Ir–Ir pairs at 3.57 Å, 1/3 of the Ir–Np pairs at 3.70 Å and 2/3 of the Ir–Ir pairs at 6.18 Å", "energy_meV_per_magnetic_atom": 6.6}]}, "ground_state": {"method": "r²SCAN", "program": "dft", "energy_above_hull_meV_per_atom": 51}, "notes_on_the_results": {"notes": ["By their coarse meshes of k-points, the list's energies can be several meV off.", "The polarisation is averaged over about 0.1 eV, and is negative since it favours the minority spin.", "The magnetic order is undecided, since the orders that were compared may have ended in different structures or states. The values are for the one that ends lowest.", "This is the lowest state found from 14 collinear starts. The list's distances and energies, per Np, are from rougher runs with fewer k-points, on the structure relaxed from parallel spins. With the two compared states relaxed and with the full k-points, this state lies 42 meV per Np below the state whose large Np spins are parallel. The list leaves out further states, from +8.4 up.", "In its magnetic order, a distortion strains the crystal by up to 0.3% and shifts atoms by up to 0.04 Å, which is averaged out in the structure that is given.", "The spins lie far apart for so large a coupling. So the final difference probably comes from a distortion or a state that only one of the orders reached.", "Its bands and formation energy have no values with spin–orbit coupling, since the run with it ended with other moments than the run without, which may or may not be the coupling's doing.", "The sizes of their spin moments in μB with the coupling, and in brackets without it, are: Np 0.93 (1.03), Ir 0.34 (0.46), net 1.84 (0.37) per formula unit.", "The ground state leaves out spin–orbit coupling, which is strong on Ir, and can change or remove the moments, and with them the order and any gap."]}}